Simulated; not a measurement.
{"formula": "Pt2AuS4", "space_group": "P2/m", "property": "spin–orbit splittings at the band edges", "method": {"name": "r²SCAN with spin–orbit coupling", "program": "dft", "known_error": "In our tests on 11 semiconductors with no atom heavier than tellurium, r²SCAN's split-off energies were typically 5% under the measured ones (in Carrier and Wei, arXiv:cond-mat/0403409), while its gaps are usually too narrow, and its spin splittings have had only one test against measurement (Sakano et al., arXiv:1205.3005)."}, "notes": ["The bands, and so the gap, were made self-consistent with spin–orbit coupling, with no atom moved.", "The crystal has an inversion, which with time reversal keeps every level twofold, so no band's spins are split.", "Coordinates of k are in the reciprocal axes of the conventional cell."], "caution": "Some of these results are doubtful; see the notes after them.", "structure": {"cell": {"a": 6.315, "b": 7.103, "c": 6.705, "beta": 116.1}, "sites": [["Pt", "1a", 0, 0, 0], ["Pt", "1g", 0.5, 0, 0.5], ["Pt", "2j", 0.5, 0.2466, 0], ["Au", "2n", 0.238, 0.5, 0.4244], ["S", "2m", 0.2328, 0, 0.7939], ["S", "2n", 0.2519, 0.5, 0.7857], ["S", "4o", 0.2946, 0.221, 0.2262]], "relaxed_in": "r²SCAN", "starting_structure": "a guess, made by putting other elements into another crystal's structure, and relaxing or resizing it with learned potentials"}, "values": {"r²SCAN_gap_without_the_coupling_eV": 0.36, "r²SCAN_gap_with_the_coupling_eV": 0.41, "valence_top_at": "zone-boundary point k = (0, 0.5, 0)", "conduction_bottom_at": "near k = (0.31, 0.5, 0.25)", "valence_spin_splitting_meV": 0, "valence_spin_splitting_coefficient_α_eV_Å": 0, "conduction_spin_splitting_meV": 0, "conduction_spin_splitting_coefficient_α_eV_Å": 0}, "ground_state": {"method": "r²SCAN", "program": "dft", "energy_above_hull_meV_per_atom": 58, "magnetic_order": "none"}, "notes_on_the_results": {"notes": ["In so narrow a gap the coupling may have inverted the bands, which this calculation doesn't check.", "Without the coupling, neither edge is a threefold level that lies clear of the other bands, so no split-off energy is given.", "The remaining notes are on the crystal's structure and ground state.", "In r²SCAN, a gap as narrow as this crystal's is often half the real one, or less."]}, "run_times": {"this_property": ["r²SCAN+SOC single point with band energies (14 atoms, 60 k-points, with a search for the band edges over many further k-points): 25 s on 16 vCPUs (AMD EPYC)."]}}